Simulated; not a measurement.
{"formula": "KPdF5", "space_group": "C2/c", "property": "band gap", "method": {"name": "HSE06, without phonons or spin–orbit coupling, but for the values that name the coupling", "program": "dft", "known_error": "We have no test on such crystals, and in our tests on nine compounds of Pd, Pt or Ir without moments, none an oxide, fluoride or chloride, HSE06 missed the measured gap by 0.3 eV on average, either way."}, "notes": ["If this gap lies between the filled and the empty d levels of Pd, excitations within that shell can absorb light far below it.", "Coordinates of k are in the reciprocal axes of the conventional cell."], "values": {"band_gap_eV": 2.73, "gap_type": "indirect", "valence_top_at": "zone-boundary point k = (0, 1, 0)", "conduction_bottom_at": "Γ", "least_direct_gap_eV": 2.79, "least_direct_gap_at": "zone-boundary point k = (0, 1, 0)", "band_gap_with_spin_orbit_eV": 2.73}, "structure": {"cell": {"a": 8.913, "b": 10.49, "c": 6.747, "beta": 128.31}, "sites": [["K", "4e", 0, 0.1253, 0.25], ["Pd", "4c", 0.25, 0.25, 0], ["F", "4e", 0, 0.6729, 0.25], ["F", "8f", 0.149, 0.0917, 0.0075], ["F", "8f", 0.2392, 0.3044, 0.2608]], "relaxed_in": "r²SCAN", "starting_structure": "a calculated one from the Alexandria database"}, "ground_state": {"method": "r²SCAN", "program": "dft", "energy_above_hull_meV_per_atom": 34, "band_gap_eV": 1.07, "magnetic_order": "none"}, "notes_on_the_results": {"notes": ["Spin–orbit coupling doesn't change the gap in r²SCAN on this structure, and so is taken not to change HSE06's.", "The remaining notes are on the crystal's structure and ground state.", "The crystal lies 34 meV per atom above another structure of this formula, one built by analogy in space group P2_12_12_1."]}, "run_times": {"this_property": ["HSE06 single point with band energies (14 atoms, 60 k-points, bands at 4 k-points): 36 s on 16 vCPUs (Intel Xeon).", "r²SCAN+SOC single point with band energies (14 atoms, 45 k-points, with a search for the band edges over many further k-points): 20 s on 16 vCPUs (Intel Xeon).", "Together these used 15 vCPU-minutes.", "Of these, the runs added for a study of the band edges with spin–orbit coupling (methods run: r²SCAN+SOC) used 5.3 vCPU-minutes.", "A calculation may also rest on runs that weren't added for it."]}}